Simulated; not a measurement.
{"formula": "Rh2AuBi2", "space_group": "P4/mbm", "property": "optical response and colour of a metal", "method": {"name": "r²SCAN", "program": "dft", "known_error": "In our tests on 21 metals, its reflectance near 633 nm missed the measured one by 4 percentage points in the median, but by 19 to 28 in copper, TiN and AuAl₂, and in an earlier test by 38 in VN."}, "notes": ["The spectrum is that of independent particles, without local fields or spin–orbit coupling. The free electrons' damping isn't calculated, but taken as 0.1 eV. The transitions between bands are smeared by 0.1 eV, and their lifetimes, which would smooth peaks and dips, are left out.", "A reflectance is a flat surface's at normal incidence, and the colour is that of its mirror reflection in daylight. They and ε are means over polarisations. The film is free-standing and has that mean ε, and the sunlight is AM1.5G. The sphere is far smaller than the wavelength, and a value for a range is a mean over photon energy. The dip is the lowest clear local minimum from 390 to 750 nm, and its place is only rough.", "r²SCAN puts the filled d bands of Au too high, so any transitions from them begin too low, in a true metal by some tenths of an eV.", "The lowest plasmon is taken as the first energy at which ε₁ rises through zero with an ε₂ under 2, or under 5 if that zero is sharp. The strongest peak of energy loss can lie far higher. Over 8 eV ε₁ often grazes zero, so the plasmon can be many eV wide, and another zero could have counted. Its energy hasn't been tested against measurement."], "values": {"unscreened_plasma_energy_of_free_electrons_eV": 3.19, "least_unscreened_plasma_energy_over_polarisations_eV": 2.47, "polarisation_of_plasmon_and_onset": "along c", "lowest_plasmon_eV": 10.78, "interband_onset_eV": null, "reflectance_percent": {"450 nm": 53, "550 nm": 50, "633 nm": 53, "650 nm": 54}, "permittivity_at_633_nm": {"ε1": 0.49, "ε2": 19}, "dip_in_reflectance": {"wavelength_nm": 520, "reflectance_percent": 50}, "interband_ε2": {"0.5 eV": 89, "0.75 eV": 69, "1 eV": 54, "1.25 eV": 33, "1.5 eV": 24, "2 eV": 18, "3 eV": 19, "5 eV": 9.5}, "colour_CIELAB": {"L*": 76, "a*": 2, "b*": -2, "C*": 3}, "sunlight_absorbed_by_an_opaque_piece_percent": 40, "daylight_through_a_10_nm_film_percent": 23, "width_of_hyperbolic_range_eV": 0.0, "absorption_of_a_small_sphere_in_water_um2_per_um3": {"400 to 700 nm": 12, "700 to 1350 nm": 4.7}, "mean_interband_ε2_from_800_to_2500_nm": 51}, "structure": {"cell": {"a": 7.391, "c": 3.627}, "sites": [["Rh", "4g", 0.1401, 0.6401, 0], ["Au", "2a", 0, 0, 0], ["Bi", "4h", 0.3403, 0.8403, 0.5]], "relaxed_in": "r²SCAN", "starting_structure": "a calculated one from the Alexandria database"}, "ground_state": {"method": "r²SCAN", "program": "dft", "energy_above_hull_meV_per_atom": 157, "magnetic_order": "none"}, "notes_on_the_results": {"notes": ["The free electrons' plasma energy is 3.19 eV (2.5 across c and 4.3 along c). The plasmon is given for light polarised along c, where the crystal conducts best. That polarisation's ε₁ first rises through zero at 2.19 eV, but with an ε₂ of 16 that is too damped to count as a plasmon. The lowest zero that is sharp, or has little loss, is the plasmon at 10.78 eV.", "For light polarised along c, the ε₂ of the transitions between bands is already over 1 at 0.3 eV, the lowest energy that is looked at, so no onset is given. A clear window, in which it stays under 1 just above the plasmon, is looked for only where the plasmon lies under 5 eV.", "At 633 nm, by axis, ε is 2.8 + 19i across c and −4.1 + 18i along c. Depending on the polarisation, it reflects 51% across c and 57% along c, a contrast of 6 points.", "The absorption of a small sphere of it in water has no strong, clear peak between 0.5 and 5 eV, but rises to 56 μm² per μm³ by 5 eV. The sphere's plasmon needs ε₁ near −3.5 and a small ε₂.", "From 1.49 eV to 2.18 eV, ε₁ is negative for one polarisation and positive for another, and that is the widest of several such stretches. But to count as hyperbolic it has to be larger in size than ε₂ in both, and no such range is 0.05 eV wide. Within that stretch it comes nearest at 2.00 eV, where ε is 3.4 + 19i across c and −3.2 + 17i along c."]}, "run_times": {"this_property": ["r²SCAN single point with independent-particle optics (10 atoms, 300 k-points, 150-point k-mesh for the optics, 162 bands, k·p interpolation between the k-points): 2.8 min on 4 vCPUs (Intel Xeon)."]}}